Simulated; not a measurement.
{"formula": "TiNiSb", "space_group": "F-43m", "property": "a calculation that gave no result", "of": "an insulator's band gap by Slater's half-occupation idea, a semilocal stand-in for GW", "method": {"name": "the DFT-1/2 method, starting from the crystal as relaxed in HSE06", "program": "Our DFT code for the ground state", "in_general": "Ferreira, Marques and Teles's method (2008) adds to PBEsol the change in an atom's potential on losing half an electron, cut off to give the widest gap. It is self-consistent, without spin–orbit coupling. Against Tran and Blaha's measured gaps (2017), ours average 0.3 eV too wide for 32 semiconductors (at worst 1.0), and too narrow for five wide-gap oxides (0.5), seven wide-gap halides (1.0), and copper(I) oxide and halides (0.9). Quantum ESPRESSO 7.5's atomic code gives that change in the potential, and VASP the levels. Our own scripts trim the change, add it to the PAW data, choose the shells and radii, and find the band edges."}, "notes": ["Its times may leave out other runs that it had begun."], "structure": {"cell": {"a": 5.93}, "sites": [["Ti", "4a", 0, 0, 0], ["Ni", "4c", 0.25, 0.25, 0.25], ["Sb", "4b", 0.5, 0.5, 0.5]], "relaxed_in": "HSE06", "starting_structure": "a measured one from the Crystallography Open Database"}, "notes_on_the_results": {"notes": ["PBEsol-1/2 corrects the shells at the top of the valence bands, and the crystal is plainly a metal, which has no such top."]}}